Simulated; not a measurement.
{"step": "SiH2N(CH3)2* → N(CH3)2* + SiH2*", "face": "Mo(321)", "about": "Part of a network of reactions for the thermal atomic layer deposition of Mo on itself. The slab was cut from the crystal at rev-vdW-DF2's lattice (a = 3.149 Å), and is 8.2 Å thick, with its lowest 45% of atoms held. It has narrow (110) terraces, between close-packed steps. In rev-vdW-DF2's tests of this slab with Cl, CO and an adatom, a finer k-mesh than the energies' moved an energy of adsorption by up to 0.02 eV (0.9%), a wider cell (where the site was the same) by 0.010 eV (0.5%), and more held layers by 0.007 eV (0.4%), where the percentages are of those energies' mean size.", "method": "Plane-wave PAW DFT in our DFT code. rev-vdW-DF2 made the structures and vibrations, from starts that learned potentials proposed, and r²SCAN+rVV10, optB88-vdW and RPBE are single points on those structures. optB88-vdW is close kin to rev-vdW-DF2, so their agreement shows little, and RPBE has no dispersion, so it binds large fragments too weakly. A star marks what is adsorbed. Each fragment is alone in its cell on a clean face, where a film that grows is crowded and rough. Energies are electronic, with no zero-point energy unless they say so. The slab is Mo66, with its lowest 30 atoms held, in a cell of 1.11 nm² by 25 Å, with a dipole correction. Its k-mesh is 2×2 shifted for structures and 3×3 for energies, which are extrapolated from a Gaussian smearing of 0.2 eV. Each energy had a search for lower electronic states. rev-vdW-DF2's also tested for a magnet, and the other methods have spin only where it found one. Wavenumbers are with the slab held still, so by the reduced mass the stretch of a bond to one of its atoms is too low, by up to about half where that atom is much the lighter. Reactants and products are each at their lowest found, and apart, from runs that aren't among those timed here. Atoms count as bonded within 1.22 times the sum of their covalent radii plus 0.1 Å, and hollows of different stacking aren't told apart.", "search": "The learned potential PET-MAD began 18 scans and 40 guesses with the bonds half made, and refined the lowest, which it also tried at 24 other places. Another learned potential climbed from 32 copies of the lowest tops. DFT tried 4 of the lowest paths, and a lower one may exist. Moves between sites and conformers are taken to be faster than the step. One calculator jumped between all these structures, which is the likely cause of any warning on its trajectory's energy.", "known_errors": ["Against 15 barriers of small molecules on Ru, Rh, Ir and NiAl, derived from measurements (three are those of functionals that match molecular beams, one of them RPBE), the mean absolute error was 0.41 eV (46% of the mean size) in rev-vdW-DF2, 0.50 (55%) in r²SCAN+rVV10, 0.35 (39%) in optB88-vdW and 0.16 (18%) in RPBE. On average rev-vdW-DF2 put the 7 from the gas 0.56 eV (77%) too low, the 5 splittings on the surface 0.29 eV (31%) too low and the 3 recombinations 0.28 eV (22%) too high. In rev-vdW-DF2, 29 differences between them of over 0.2 eV (0.87 on average) were 58% off, and 86% had the right sign. So rev-vdW-DF2 missed our pass mark (0.2 eV and 25%, with differences under 50% off and 85% right in sign). RPBE met it. Trends between faces are barely tested. No measured case had a halogen, a precursor or a large ligand, or was on Mo or a silicide.", "A random 162 steps were searched again on PET-MAD alone, about three times as hard and from another seed. In rev-vdW-DF2 its top was over 0.1 eV lower (about 14% of a typical barrier) in 24, and that much higher in 11. Only 10 of the lower ones were converged saddles that lead to the products, and those were at most 0.5 eV lower.", "As a test of the program alone, VASP made r²SCAN+rVV10 single points on the same structures for 1099 steps of smaller fragments without spin. Its barriers differed from our DFT code's by a mean 0.004 eV (0.6% of their mean size), and by at most 0.03."], "outcome": "The top is a saddle that was converged on DFT's forces, with a negative curvature along its mode. DFT relaxations from its two sides gave the structures before and after it. Those could stop at 0.05 eV/Å, so either may be a shelf and no true minimum.", "top_above_the_reactants_eV": {"rev-vdW-DF2": 0.35, "r²SCAN+rVV10": 0.4, "optB88-vdW": 0.34, "RPBE": 0.31, "range": "0.09 eV, 26% of their mean size (0.06 eV without RPBE)"}, "reaction_energy_eV": {"rev-vdW-DF2": -0.76, "r²SCAN+rVV10": -0.83, "optB88-vdW": -0.78, "RPBE": -0.88, "range": "0.12 eV, 15% of their mean size (0.07 eV without RPBE)", "signs": "agree"}, "rates": {"about": "By transition-state theory, at kT/h over the highest in free energy of the top and the two sides, with no tunnelling, diffusion or count of equivalent paths. Where two fragments meet, a constant is per site, and is to be multiplied by both coverages. The adsorbate's atoms vibrate harmonically on a rigid slab, with imaginary modes and those under 50 cm⁻¹ raised to that, which understates the entropy of what is loosely bound.", "°C": [200, 300, 400], "forward": {"rev-vdW-DF2_zero_point_change_to_the_top_eV": -0.04, "rev-vdW-DF2_prefactor_over_the_top_at_300_°C_per_s": "2.7e+13", "log10_rate_constant_per_s": {"rev-vdW-DF2": [10.0, 10.6, 11.1], "r²SCAN+rVV10": [9.5, 10.3, 10.8], "optB88-vdW": [10.1, 10.8, 11.2], "RPBE": [10.5, 11.1, 11.5], "range": [1.0, 0.8, 0.7], "range_without_RPBE": [0.6, 0.5, 0.4]}}, "backward": {"rev-vdW-DF2_zero_point_change_to_the_top_eV": 0.0, "rev-vdW-DF2_prefactor_over_the_top_at_300_°C_per_s": "5.2e+12", "log10_rate_constant_per_s": {"rev-vdW-DF2": [0.8, 2.9, 4.4], "r²SCAN+rVV10": [-0.3, 1.9, 3.5], "optB88-vdW": [0.7, 2.8, 4.3], "RPBE": [0.1, 2.3, 3.8], "range": [1.1, 1.0, 0.9], "range_without_RPBE": [1.1, 1.0, 0.9]}}}, "in_rev-vdW-DF2": {"apart": {"SiH2N(CH3)2*": "N to 1 Mo; Si to 5 Mo; H to 1 Mo (×2)", "N(CH3)2*": "N to 2 Mo", "SiH2*": "Si to 6 Mo; H to 1 Mo"}, "along_the_path": {"before": {"eV_against_the_top_on_the_structures_mesh": -0.31, "parting_N5–Si10_Å": 1.89, "bonded": "N to 1 Mo; Si to 6 Mo; H to 1 Mo"}, "top": {"eV_against_the_top_on_the_structures_mesh": 0.0, "parting_N5–Si10_Å": 2.41, "bonded": "N to 1 Mo; Si to 6 Mo; H to 1 Mo"}, "after": {"eV_against_the_top_on_the_structures_mesh": -1.01, "parting_N5–Si10_Å": 3.59, "bonded": "N to 2 Mo; Si to 6 Mo; H to 1 Mo"}}, "at_the_top": {"bonds_to_the_slab_Å": {"N5–Mo(s)": [2.07], "Si10–Mo(s)": [2.52, 2.59, 2.72, 3.02, 3.06, 3.12], "H11–Mo(s)": [1.86]}, "own_bonds_Å": {"C1–N5": 1.46, "N5–C6": 1.46, "Si10–H11": 1.7, "Si10–H12": 1.5}, "bader_charge_e": -0.73, "bader_charges_e": {"C1": 0.29, "N5": -1.12, "C6": 0.31, "Si10": 0.92}, "work_function_eV": {"clean": 4.45, "with_it": 3.95}, "d_band_centre_of_the_bonded_atoms_when_clean_eV": -0.2, "largest_move_of_a_slab_atom_Å": 0.16, "wavenumbers_cm-1": "187i 58 74 130 155 199 204 239 255 262 333 382 483 588 710 902 1015 1051 1094 1112 1118 1200 1372 1392 1411 1419 1425 1428 1437 2050 2853 2879 2901 2933 2941 2972", "structure_Å": "C1 0.00 0.00 2.53; H2 0.73 0.00 1.70; H3 0.32 0.75 3.28; H4 0.02 -0.99 3.02; N5 -1.34 0.29 2.02; C6 -2.29 0.42 3.12; H7 -1.99 1.23 3.81; H8 -3.30 0.64 2.74; H9 -2.35 -0.52 3.70; Si10 -1.21 2.39 0.83; H11 0.45 2.54 1.12; H12 -1.60 2.93 2.18; Mo(s) -2.08 -0.09 0.12; Mo(s) -2.15 2.54 -1.50; Mo(s) -0.16 0.64 -1.44; Mo(s) -1.19 4.97 -0.72; Mo(s) 0.81 3.04 -0.64; Mo(s) -4.14 1.74 -0.01"}}, "run_times": ["a search for a fragment's poses with the learned potential PET-MAD (78 atoms): 458 s on 16 vCPUs (Intel Xeon).", "a search for a step's saddles with the learned potential PET-MAD (78 atoms): 941 s on 16 vCPUs (Intel Xeon).", "rev-vdW-DF2 search for a saddle and its ends in our DFT code, with the learned potential PET-MAD choosing the steps, 2 runs (78 atoms): 455 to 808 s each on 16 vCPUs (AMD EPYC).", "rev-vdW-DF2 relaxation of a slab in our DFT code (66 atoms): 29 s on 16 vCPUs (AMD EPYC).", "rev-vdW-DF2 single point on a slab in our DFT code, with a search for lower electronic states, 3 runs (66 to 78 atoms): 16 to 303 s each on 16 vCPUs (AMD EPYC).", "r²SCAN+rVV10 single point on a slab in our DFT code, with a search for lower electronic states, 2 runs (66 to 78 atoms): 117 to 382 s each on 16 vCPUs (AMD EPYC, Intel Xeon).", "optB88-vdW single point on a slab in our DFT code, with a search for lower electronic states, 2 runs (66 to 78 atoms): 36 to 59 s each on 16 vCPUs (AMD EPYC).", "RPBE single point on a slab in our DFT code, with a search for lower electronic states, 2 runs (66 to 78 atoms): 34 to 40 s each on 16 vCPUs (AMD EPYC).", "searches for saddles and their ends with a learned potential, and not DFT (78 atoms): 30 s on one shared H100.", "rev-vdW-DF2 force constants of an adsorbate by finite differences in our DFT code, 2 runs (78 atoms): 568 to 622 s each on 16 vCPUs (AMD EPYC)."]}